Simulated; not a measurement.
{"formula": "SrMoNiP2", "space_group": "I-4m2", "property": "plasma frequency and Fermi velocity", "method": {"name": "r²SCAN", "program": "The DFT code and BoltzTraP2 26.3.1", "known_error": "In our tests on 28 metals, its plasma frequencies missed the measured ones by 13% in the median and were mostly too high, most of all in the magnets Fe and FeSn, at 1.7 and 2.6 times the measured."}, "notes": ["BoltzTraP2 interpolated the bands from 210 irreducible k-points. The sums over the Fermi surface are at 300 K, without spin–orbit coupling. The plasma frequency is Drude's, unscreened. All electrons are taken to have one mean free path λ, which isn't calculated. Correlations that make electrons heavier are left out."], "structure": {"cell": {"a": 3.915, "c": 12.121}, "sites": [["Sr", "2a", 0, 0, 0], ["Mo", "2c", 0, 0.5, 0.25], ["Ni", "2d", 0, 0.5, 0.75], ["P", "4e", 0, 0, 0.3543]], "relaxed_in": "r²SCAN", "starting_structure": "a calculated one from the Alexandria database"}, "values": {"plasma_frequency_eV": 2.8, "rms_fermi_velocity_1e5_m_per_s": 3.85, "resistivity_times_mean_free_path_1e-16_ohm_m2": 24.7, "lowest_plasma_frequency_eV": 2.45, "highest_plasma_frequency_eV": 2.95, "resistivity_times_mean_free_path_along_best_axis_1e-16_ohm_m2": 23.6, "resistivity_times_mean_free_path_along_worst_axis_1e-16_ohm_m2": 27.0}, "ground_state": {"method": "r²SCAN", "program": "dft", "energy_above_hull_meV_per_atom": 24, "magnetic_order": "none"}, "notes_on_the_results": {"notes": ["The plasma frequency is 2.95 eV in the ab plane and 2.45 along c, with a root mean square of 2.80. On their own k-mesh, these sums have 0.37 states per eV and atom at the Fermi level.", "The resistivity times λ is 23.6 × 10⁻¹⁶ Ω m² in the ab plane and 27.0 along c, with a harmonic mean of 24.7."]}, "run_times": {"this_property": ["r²SCAN single point with band energies, 3 runs (5 atoms, 512 k-points): from 16 s (bands at 87 k-points) to 24 s (bands at 320 k-points) on 4 vCPUs (AMD EPYC), summing to 63 s.", "BoltzTraP2, band interpolation and Boltzmann transport, 2 runs (5 atoms, 5 bands): 3 s (87 irreducible k-points) and 3 s (210 irreducible k-points) on 4 vCPUs (Intel Xeon).", "Together these used 4.6 vCPU-minutes."]}}